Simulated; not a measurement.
{"formula": "Pd3Cu2Al", "space_group": "Cmmm", "property": "plasma frequency and Fermi velocity", "method": {"name": "r²SCAN", "program": "The DFT code and BoltzTraP2 26.3.1", "known_error": "In our tests on 28 metals, its plasma frequencies missed the measured ones by 13% in the median and were mostly too high, most of all in the magnets Fe and FeSn, at 1.7 and 2.6 times the measured."}, "notes": ["BoltzTraP2 interpolated the bands from 1454 irreducible k-points. The sums over the Fermi surface are at 300 K, without spin–orbit coupling. The plasma frequency is Drude's, unscreened. All electrons are taken to have one mean free path λ, which isn't calculated. Correlations that make electrons heavier are left out."], "values": {"plasma_frequency_eV": 5.16, "rms_fermi_velocity_1e5_m_per_s": 7.09, "resistivity_times_mean_free_path_1e-16_ohm_m2": 14.0, "lowest_plasma_frequency_eV": 4.84, "highest_plasma_frequency_eV": 5.54, "resistivity_times_mean_free_path_along_best_axis_1e-16_ohm_m2": 11.8, "resistivity_times_mean_free_path_along_worst_axis_1e-16_ohm_m2": 17.0}, "structure": {"cell": {"a": 4.273, "b": 12.813, "c": 5.882}, "sites": [["Pd", "4k", 0, 0, 0.2498], ["Pd", "8n", 0, 0.3308, 0.2542], ["Cu", "2b", 0.5, 0, 0], ["Cu", "2c", 0.5, 0, 0.5], ["Cu", "4i", 0, 0.166, 0], ["Al", "4j", 0, 0.1621, 0.5]], "relaxed_in": "r²SCAN", "starting_structure": "a calculated one from the Alexandria database"}, "ground_state": {"method": "r²SCAN", "program": "dft", "energy_above_hull_meV_per_atom": 8, "magnetic_order": "none"}, "notes_on_the_results": {"notes": ["The plasma frequency is 5.54 eV along a, 5.08 along b and 4.84 along c, with a root mean square of 5.16. On their own k-mesh, these sums have 0.27 states per eV and atom at the Fermi level.", "The resistivity times λ is 11.8 × 10⁻¹⁶ Ω m² along a, 14.1 along b and 17.0 along c, with a harmonic mean of 14.0."]}, "run_times": {"this_property": ["r²SCAN single point with band energies, 8 runs (12 atoms, 270 k-points): from 9 s (bands at 88 k-points) to 30 s (bands at 727 k-points) on 16 vCPUs, summing to 2.6 min.", "BoltzTraP2, band interpolation and Boltzmann transport, 4 runs (12 atoms, 6 bands): from 5 s (216 irreducible k-points) to 14 s (1,454 irreducible k-points) on 4 vCPUs (AMD EPYC), summing to 34 s.", "Together these used 44 vCPU-minutes."]}}